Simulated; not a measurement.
{"formula": "NaNiAl3Cl12", "space_group": "P2_1/c", "property": "magnetic ground state among collinear orders", "method": {"name": "r²SCAN+U+rVV10 (U = 2.4 eV on Ni)", "program": "dft", "known_error": "On oxides and halides with a U in our tests, it told rightly whether a magnet has a net moment or is an antiferromagnet in 158 of 184, missed measured ordered moments by 0.3 μB on average, and gave an order to 10 of 11 that really have none. Its competing phases and elements may have used any of our builds. Put on one zero, their energies agreed within 0.13 meV per atom in nine of ten, but about one magnetic run in fifty ended in another state."}, "notes": ["The moments are spins alone, and a site's is that within a sphere whose radius is about 0.4 of its atom's shortest bond.", "A label such as Cl4 counts that element's sites, in the structure's order.", "This is the lowest state found from 21 collinear starts.", "In our tests on five chlorides and bromides, the gap in r²SCAN with a U was up to 1.5 eV too narrow."], "caution": "Some of these results are doubtful; see the notes after them.", "structure": {"cell": {"a": 13.293, "b": 11.832, "c": 11.832, "beta": 104.52}, "sites": [["Na", "4e", 0.2078, 0.2039, 0.4779], ["Ni", "4e", 0.2879, 0.7397, 0.7343], ["Al", "4e", 0.1085, 0.5754, 0.1715], ["Al", "4e", 0.2186, 0.0149, 0.1638], ["Al", "4e", 0.4757, 0.241, 0.6154], ["Cl", "4e", 0.0305, 0.1497, 0.3044], ["Cl", "4e", 0.0895, 0.0981, 0.6255], ["Cl", "4e", 0.1187, 0.0885, 0.0129], ["Cl", "4e", 0.143, 0.6153, 0.743], ["Cl", "4e", 0.1804, 0.6726, 0.0564], ["Cl", "4e", 0.2279, 0.6053, 0.3322], ["Cl", "4e", 0.2907, 0.1397, 0.2867], ["Cl", "4e", 0.3412, 0.5899, 0.6257], ["Cl", "4e", 0.373, 0.1129, 0.6451], ["Cl", "4e", 0.387, 0.663, 0.9203], ["Cl", "4e", 0.3943, 0.1503, 0.9811], ["Cl", "4e", 0.4465, 0.663, 0.2304]], "relaxed_in": "r²SCAN+U+rVV10 (U = 2.4 eV on Ni)", "starting_structure": "a calculated one from the Materials Project"}, "values": {"magnetic_order": "ferromagnetic", "kind_of_order_is_decided_in_this_method": false, "net_moment_μB_per_formula_unit": 2.0, "magnetisation_T": 0.052, "site_moments_μB": {"Ni": 1.68, "Cl4": 0.04, "Cl5": 0.04, "Cl6": 0.04, "Cl8": 0.04, "Cl10": 0.04, "Cl12": 0.04}}, "ground_state": {"method": "r²SCAN+U+rVV10", "program": "dft", "energy_above_hull_meV_per_atom": 26}, "notes_on_the_results": {"notes": ["The lowest orders that were compared lie within 1 meV per magnetic atom of each other, so in this method the crystal would order only below about 10 K, if at all, unless other pairs of spins couple more strongly.", "The magnetic order is undecided, since the lowest states are too close to rank with confidence. One of them has opposed spins and no net moment, and the values are for another."]}}